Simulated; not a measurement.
{"formula": "SrMg2WN4", "space_group": "Pmn2_1", "property": "band gap under pressure", "method": {"name": "r²SCAN, from cells of slightly less and more volume with the shape and atoms relaxed, at 0 K", "program": "dft", "known_error": "In our tests of r²SCAN on nine mostly stiff crystals without moments, the gap's dE/d ln V was on average 1.0 eV from the measured one and its dE/dP 7 meV per GPa, though a soft crystal's error per GPa can be many times that."}, "notes": ["The slopes leave out spin–orbit coupling, which can change them.", "The remaining notes are on the crystal's structure and ground state.", "The gap in r²SCAN is typically 20 to 30% too narrow, by our tests."], "structure": {"cell": {"a": 7.481, "b": 5.738, "c": 5.477}, "sites": [["Sr", "2a", 0, 0.1852, 0], ["Mg", "4b", 0.2472, 0.3285, 0.4843], ["W", "2a", 0, 0.804, 0.477], ["N", "2a", 0, 0.1317, 0.5234], ["N", "2a", 0, 0.7573, 0.139], ["N", "4b", 0.2014, 0.6643, 0.6108]], "relaxed_in": "r²SCAN", "starting_structure": "a calculated one from the Alexandria database"}, "values": {"gap_slope_with_pressure_meV_per_GPa": 29.5, "gap_slope_with_log_volume_eV": -2.93, "least_direct_gap_slope_with_log_volume_eV": -3.81, "hydrostatic_bulk_modulus_GPa": 99.4}, "ground_state": {"method": "r²SCAN", "program": "dft", "energy_above_hull_meV_per_atom": 23, "band_gap_eV": 3.27, "band_gap_with_spin_orbit_eV": 3.27, "magnetic_order": "none"}, "notes_on_the_results": {"notes": ["With 2% less and more volume (steps of 0.02 in ln V), and the shape and atoms relaxed, the pressure changes by +2.02 and −1.95 GPa, which is a bulk modulus of 99.4 GPa. Each 1% of volume changes a by −0.05%, b by 0.66% and c by 0.39%.", "The r²SCAN gap changes by +58 meV when squeezed and by −59 meV when stretched, so dE/d ln V is −2.93 eV and dE/dP is 29.5 meV per GPa.", "The least direct gap changes by +75 meV when squeezed and by −77 meV when stretched, so its dE/d ln V is −3.81 eV and its dE/dP is 38.3 meV per GPa."]}, "run_times": {"this_property": ["r²SCAN relaxation in a fixed cell, 8 runs (16 atoms, 160 k-points): from 12 s (2 steps) to 28 s (5 steps) on 16 vCPUs (AMD EPYC), summing to 2.5 min.", "r²SCAN single point with band energies, 3 runs (16 atoms, 36 k-points): from 20 s (bands at 43 k-points) to 23 s (bands at 57 k-points) on 4 vCPUs (AMD EPYC), summing to 64 s.", "Together these used 45 vCPU-minutes."]}}